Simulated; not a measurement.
{"case": "Sn in place of Ge or Si at the interface of Ti₅Si₃(0001) on Si₀.₅Ge₀.₅(111)", "method": "The results below are calculated by density functional theory, and not measured. Each follows the name of its functional. The learned potential PET-MAD relaxed 317 starting structures. From its lowest, r²SCAN in our DFT code (PAW, 500 eV, Gaussian smearing of 0.1 eV) relaxed 19 to 0.02 eV/Å on a shifted 3×3 k-mesh, and gave the listed sites' values on 6×6. The slab has a dipole correction. Its two ends are held, at the distance that PET-MAD's relaxation or else the clean cell gave, unless r²SCAN's stress across it was over 0.3 GPa and so reset that. HSE06, also in our DFT code, ran on the whole cell at r²SCAN's structures. Its value is its difference from r²SCAN on 4×4, added to r²SCAN's. Taking that on 3×3 instead moves the energies and shifts that are given by up to 0.01 eV. For 4 of HSE06's sites our DFT code warned that a state with a gap or unpaired electrons might lie lower, which wasn't pursued. Band edges are the bulk crystal's in the same functional, placed in the cell by the potential at its atoms. For the lower density, only each region's lowest site, and any undistorted rival of a distorted one, were relaxed again by r²SCAN in a wider cell, with spin where they had it and values on 3×3. The meshes leave a change of under about 0.03 eV between the densities unresolved. A site has spin only where a moment is given. Nothing has spin–orbit coupling.", "check_against_measurements": "This method failed its check against measurements: r²SCAN missed 14 segregation and partition energies at silicides and germanides by 0.46 eV (root mean square), against 0.28 eV for guessing zero, though nearly all of those rest on one study each and about half weren't at equilibrium. Its shifts at the lowest site missed 22 measured changes in the effective barrier, mostly at unknown densities of dopant, by 0.26 eV, against 0.29 eV for guessing no change, and had the right sign for only 11 of the 15 that were 0.1 eV or more. No measurement tested the segregation energy from the semiconductor's interior, which site is lowest, the barriers themselves, or any value in HSE06 or at the lower density.", "numerical_checks": "In 24 cases at contacts, r²SCAN single points in VASP came within 0.08 eV of our DFT code's for one segregation energy each and any shift, and a finer k-mesh moved those by up to 0.04 eV. A longer search found no lower site for that energy but for a form of Se in Si that only a dense sheet can take. A slab thinner by a fifth moved four dopants' energies at one contact by up to 0.07 eV from the semiconductor's interior and 0.13 eV from the metal's.", "limits": "This is one ordered interface at 0 K, with one dopant atom in each cell. It has no steps, dislocations, vacancies, clusters or second phases, which can dominate a real sample, and nothing tests whether so much of the dopant would dissolve.", "interface": "Calculated figures here are r²SCAN's, unless another method is named. Ti₅Si₃ (Mn₅Si₃ type, space group P6_3/mcm, with a = 7.45 and c = 5.11 Å before straining) is laid with its (0001) face on Si₀.₅Ge₀.₅(111), and its [−1 0 1 0] direction along the semiconductor's [1 1 −2]. The semiconductor has r²SCAN's own lattice, and the contact is strained to fit it, by +5.4% both along that direction and across it. That leaves it under a mean tension of 11.2 GPa, which a relaxed film lacks. That stress lowers a dopant's energy inside the contact by about 0.35 eV for each 5 Å³ that it adds, and does the opposite for one that shrinks the crystal. This orientation was picked because it fits a small cell, and needn't be the one in which a real film grows. The SiGe is an ordered stand-in for the random alloy, in which every atom has two Si and two Ge neighbours. The Si₀.₅Ge₀.₅ ends in a plane of 2 Ge and 1 Si (a whole one has 4). The next plane has 3 Ti and 3 Si, and the one over it 2 Ti and 1 Si. At the interface, 1 Si lies off the contact's own sites, and is counted with it. The bonds from the semiconductor to the contact, up to 1.2 times the sum of the covalent radii, are 7 Ge–Ti of 2.62 to 3.10 Å, 5 Si–Ti of 2.62 to 2.94 Å, 3 Ge–Si of 2.55 to 2.77 Å and 1 Si–Si of 2.38 Å. The slab has 30 Å of the semiconductor under 15 Å of the contact. The contact's far face is held on the strained crystal's sites, and is bare. The clean slab is calculated without spin, though r²SCAN would give the contact moments of up to 0.6 μB an atom. Hydrogen closes every bond of the semiconductor's far face. The learned potential PET-MAD searched over where each crystal ends and how the two lie, with single atoms of Ti and Si added or removed, and r²SCAN relaxed 9 of its lowest structures. The lowest that stayed abrupt was taken. Short anneals with that potential then found no lower arrangement of the same atoms. The search may have missed a lower structure, and kept only abrupt ones, so any mixing or further reaction of the two crystals is left out. The structure wasn't compared with a measured one.", "definitions": "The segregation energy is that of the cell with Sn on the lowest site found at the interface, less that with it on the lowest found in one side's interior, both in place of Ge or Si. It is negative where the dopant prefers the interface, which reaches from about 4.2 Å under the boundary to 4.1 Å over it. The boundary is the height at which Si₀.₅Ge₀.₅, below, meets Ti₅Si₃. The energies in sites count from that lowest site at the interface. Every cell is neutral and has one dopant, so in an interior too the dopants form a sheet. Its carriers can pass to the other side, 1 to 2 nm away, so that reference isn't a bulk crystal's at a set Fermi level. The shift is the doped cell's barrier for electrons less the clean cell's, from the electrostatic potential at the deep atoms of each side, so that it includes any band bending in the first 1 to 2 nm. The barrier for holes changes by as much the other way. A barrier lies between the Fermi level and a band edge of bulk Si₀.₅Ge₀.₅, and is negative where the Fermi level is in that band. Sn was also tried in place of Ti or as an interstitial, with DFT only where the potential put that near the lowest. Sites that replace different atoms are compared at the chemical potentials that the crystals Si, Ge and Ti₅Si₃ set.", "warnings": ["In r²SCAN the fit leaves Ti₅Si₃ under a mean tension of 11.2 GPa, which can move a misfitting dopant's energy there by tenths of an eV from a relaxed film's.", "Some of these results are doubtful; see the notes after them."], "dopant_density_in_1e14_per_cm2": 1.88, "segregation_energy_eV": {"from the interior of Si₀.₅Ge₀.₅": {"r2SCAN": -0.7, "HSE06": -0.67}, "from the interior of Ti₅Si₃": {"r2SCAN": -0.89, "HSE06": -0.86}}, "electron_barrier_shift_eV": {"r2SCAN": -0.05, "HSE06": -0.07}, "lowest_site_at_the_interface": {"relaxed_in": "r2SCAN", "place": "the second atomic layer of Si₀.₅Ge₀.₅", "sort": "in place of Si", "height_over_the_boundary_A": -1.5, "neighbours": "1 Si at 2.61 Å, 2 Ge at 2.75 to 2.90 Å and 2 Ti at 2.85 to 2.97 Å", "replaces_atom": 73}, "partition_energy_eV": {"inside Ti₅Si₃ less inside Si₀.₅Ge₀.₅": {"r2SCAN": 0.19, "HSE06": 0.2}}, "barriers_eV": {"r2SCAN": {"clean": {"for electrons": 0.47, "for holes": 0.13}, "doped": {"for electrons": 0.42, "for holes": 0.18}}, "HSE06": {"clean": {"for electrons": 0.62, "for holes": 0.3}, "doped": {"for electrons": 0.55, "for holes": 0.37}}}, "at_a_lower_density_in_r2SCAN": {"dopant_density_in_1e14_per_cm2": 0.63, "segregation_energy_eV": {"from the interior of Si₀.₅Ge₀.₅": -0.55, "from the interior of Ti₅Si₃": -0.83}, "electron_barrier_shift_eV": 0.0, "neighbours_at_the_interface": "1 Si at 2.60 Å, 2 Ge at 2.76 to 2.82 Å and 2 Ti at 2.83 to 2.96 Å"}, "over_all_sorts_of_site_in_r2SCAN": {"lowest_sort": {"at the interface": "in place of Si", "inside Si₀.₅Ge₀.₅": "in place of Si", "inside Ti₅Si₃": "as an interstitial"}, "segregation_energy_eV": {"from the interior of Si₀.₅Ge₀.₅": -0.7, "from the interior of Ti₅Si₃": -0.76}, "electron_barrier_shift_eV": -0.05}, "sites": [{"relaxed_in": "r2SCAN", "place": "the interior of Si₀.₅Ge₀.₅", "sort": "in place of Ge", "height_over_the_boundary_A": -16.6, "neighbours": "2 Si at 2.52 Å and 2 Ge at 2.55 to 2.58 Å", "replaces_atom": 34, "counts_as_the_interface": false, "energy_eV": {"r2SCAN": 0.71}}, {"relaxed_in": "r2SCAN", "place": "the interior of Si₀.₅Ge₀.₅", "sort": "in place of Si", "height_over_the_boundary_A": -16.6, "neighbours": "2 Si at 2.52 to 2.56 Å and 2 Ge at 2.55 Å", "replaces_atom": 36, "counts_as_the_interface": false, "energy_eV": {"r2SCAN": 0.7, "HSE06": 0.67}}, {"relaxed_in": "r2SCAN", "place": "the sixth atomic layer of Si₀.₅Ge₀.₅", "sort": "in place of Si", "height_over_the_boundary_A": -7.9, "neighbours": "2 Si at 2.53 to 2.57 Å and 2 Ge at 2.55 Å", "replaces_atom": 45, "counts_as_the_interface": false, "energy_eV": {"r2SCAN": 0.65}}, {"relaxed_in": "r2SCAN", "place": "the third atomic layer of Si₀.₅Ge₀.₅", "sort": "in place of Si", "height_over_the_boundary_A": -3.7, "neighbours": "2 Si at 2.54 to 2.62 Å and 2 Ge at 2.57 Å", "replaces_atom": 72, "counts_as_the_interface": true, "energy_eV": {"r2SCAN": 0.46, "HSE06": 0.43}, "electron_barrier_shift_eV": {"r2SCAN": 0.01, "HSE06": 0.02}}, {"relaxed_in": "r2SCAN", "place": "the second atomic layer of Si₀.₅Ge₀.₅", "sort": "in place of Si", "height_over_the_boundary_A": -1.5, "neighbours": "1 Si at 2.61 Å, 2 Ge at 2.75 to 2.90 Å and 2 Ti at 2.85 to 2.97 Å", "replaces_atom": 73, "counts_as_the_interface": true, "energy_eV": {"r2SCAN": 0.0, "HSE06": 0.0}, "electron_barrier_shift_eV": {"r2SCAN": -0.05, "HSE06": -0.07}}, {"relaxed_in": "r2SCAN", "place": "the second atomic layer of Si₀.₅Ge₀.₅", "sort": "in place of Ge", "height_over_the_boundary_A": -1.5, "neighbours": "2 Ge at 2.62 to 2.67 Å, 1 Si at 2.67 Å and 1 Ti at 2.80 Å", "replaces_atom": 75, "counts_as_the_interface": true, "energy_eV": {"r2SCAN": 0.37}, "electron_barrier_shift_eV": {"r2SCAN": -0.05}}, {"relaxed_in": "r2SCAN", "place": "the second atomic layer of Si₀.₅Ge₀.₅", "sort": "in place of Ge", "height_over_the_boundary_A": -1.4, "neighbours": "1 Si at 2.60 Å, 2 Ge at 2.66 to 2.74 Å and 1 Ti at 2.84 Å", "replaces_atom": 82, "counts_as_the_interface": true, "energy_eV": {"r2SCAN": 0.25}, "electron_barrier_shift_eV": {"r2SCAN": -0.06}}, {"relaxed_in": "r2SCAN", "place": "the first atomic layer of Si₀.₅Ge₀.₅", "sort": "in place of Ge", "height_over_the_boundary_A": -0.7, "neighbours": "3 Si at 2.62 to 2.83 Å, 1 Ge at 2.68 Å and 3 Ti at 2.88 to 3.21 Å", "replaces_atom": 74, "counts_as_the_interface": true, "energy_eV": {"r2SCAN": 0.43}, "electron_barrier_shift_eV": {"r2SCAN": -0.01}}, {"relaxed_in": "r2SCAN", "place": "the interior of Ti₅Si₃", "sort": "as an interstitial", "height_over_the_boundary_A": 7.1, "neighbours": "6 Ti at 2.62 to 2.64 Å", "counts_as_the_interface": false, "energy_eV": {"r2SCAN": 0.76}}, {"relaxed_in": "r2SCAN", "place": "the interior of Ti₅Si₃", "sort": "in place of Ti", "height_over_the_boundary_A": 8.4, "neighbours": "5 Si at 2.84 to 3.15 Å and 10 Ti at 3.17 to 3.37 Å", "replaces_atom": 110, "counts_as_the_interface": false, "energy_eV": {"r2SCAN": 0.83}}, {"relaxed_in": "r2SCAN", "place": "the interior of Ti₅Si₃", "sort": "in place of Si", "height_over_the_boundary_A": 8.5, "neighbours": "9 Ti at 2.79 to 2.92 Å", "replaces_atom": 113, "counts_as_the_interface": false, "energy_eV": {"r2SCAN": 0.89, "HSE06": 0.86}}], "change_in_an_electrons_potential_energy": {"about": "In r²SCAN, with the dopant on that lowest site: the median over the other atoms in slices of 4 Å, against the deep atoms of Si₀.₅Ge₀.₅.", "height_over_the_boundary_A": [-30, -27, -23, -18, -14, -11, -6, -2, 2, 6, 10, 14], "eV": [0.0, 0.0, 0.0, 0.0, 0.0, 0.0, -0.02, 0.02, 0.04, 0.04, 0.05, 0.05]}, "structures": {"about": "Cartesian positions in Å, both relaxed in r²SCAN. The doped one has the lowest site at the interface, and began from PET-MAD's relaxed structure. Atoms count from 1.", "cell": [[3.9236, 6.7959, 0.0], [-7.8472, 0.0, 0.0], [0.0, 0.0, 60.7639]], "boundary_z": 38.28, "held_atoms": [1, 2, 3, 4, 13, 14, 15, 16, 25, 26, 27, 28, 131, 132, 133, 134, 135, 136, 137, 138], "clean": ["Si -3.925 4.602 8.063", "Ge -1.963 3.435 8.769", "Ge -1.963 1.110 8.037", "Si -0.001 0.017 8.863", "Si 0.001 0.054 11.219", "Ge -1.961 5.701 11.991", "Ge -1.964 3.386 11.210", "Si -0.003 2.272 12.037", "Si 0.000 2.311 14.403", "Ge -5.886 1.172 15.193", "Ge -1.965 5.651 14.429", "Si -0.003 4.526 15.238", "Si -0.001 4.602 8.062", "Ge 1.960 3.435 8.769", "Ge -5.887 1.110 8.037", "Si -3.925 0.017 8.862", "Si -3.923 0.054 11.218", "Ge 1.962 5.701 11.991", "Ge -5.888 3.386 11.210", "Si -3.927 2.272 12.035", "Si -3.924 2.310 14.402", "Ge -1.963 1.172 15.194", "Ge 1.958 5.651 14.429", "Si -3.927 4.526 15.235", "H -3.925 4.667 6.569", "H -1.963 1.046 6.500", "H -0.001 4.667 6.569", "H -5.888 1.046 6.500", "Si -0.001 4.568 17.606", "Ge 1.962 3.433 18.399", "Ge -5.889 1.119 17.632", "Si -0.004 6.786 18.439", "Si -3.925 0.032 20.810", "Ge 1.962 5.694 21.603", "Ge -5.888 3.380 20.836", "Si -3.928 2.251 21.643", "Si -3.925 2.294 24.014", "Ge -1.960 1.160 24.802", "Ge 1.960 5.640 24.041", "Si -3.930 4.511 24.857", "Si -3.928 4.553 27.234", "Ge -1.956 3.418 28.010", "Ge -1.960 1.107 27.238", "Si -3.928 6.778 28.063", "Si 0.001 0.027 30.443", "Ge -1.943 5.681 31.192", "Ge -1.951 3.361 30.449", "Si -0.014 2.236 31.330", "Si -3.924 4.567 17.602", "Ge -1.964 3.433 18.399", "Ge -1.966 1.119 17.632", "Si -3.928 6.785 18.433", "Si -0.001 0.031 20.802", "Ge -1.966 5.693 21.603", "Ge -1.967 3.380 20.836", "Si -0.005 2.250 21.631", "Si -0.002 2.292 23.998", "Ge -5.892 1.159 24.799", "Ge -1.970 5.639 24.042", "Si -0.005 4.508 24.833", "Si -0.001 4.550 27.199", "Ge 1.948 3.412 28.014", "Ge -5.897 1.105 27.233", "Si -0.007 6.773 28.014", "Si -3.925 0.025 30.373", "Ge 1.943 5.676 31.170", "Ge -5.909 3.349 30.455", "Si -3.924 2.236 31.218", "Si -0.021 2.264 33.738", "Ge -5.853 1.143 34.424", "Ge -1.909 5.637 33.627", "Si 0.007 4.500 34.562", "Si 0.105 4.795 36.967", "Ge -5.733 3.351 37.549", "Ge -5.653 0.936 36.883", "Si -3.915 2.264 33.576", "Ge -2.017 1.100 34.472", "Ge 1.905 5.627 33.595", "Si -3.932 4.529 34.270", "Si -3.913 4.677 36.593", "Ge -1.986 3.378 37.223", "Ge -2.347 0.851 36.961", "Si -0.076 0.141 37.522", "Ti -5.255 2.636 40.262", "Ti -1.227 0.363 40.229", "Ti -0.185 6.680 38.833", "Ti -3.491 4.781 39.179", "Ti -2.377 6.594 41.858", "Ti -2.340 3.151 41.785", "Ti 0.672 4.854 41.817", "Si -6.628 0.625 39.458", "Si -2.849 2.185 39.390", "Si 1.766 4.957 39.509", "Si 0.238 2.172 41.691", "Si -3.673 0.791 41.615", "Si -4.486 4.864 41.666", "Ti -1.328 0.348 42.931", "Ti -5.258 2.598 42.937", "Ti -0.344 3.162 44.219", "Ti -0.332 6.615 44.209", "Ti -3.324 4.878 44.217", "Si -6.806 0.755 44.251", "Si -2.872 2.215 44.225", "Si 1.743 4.875 44.243", "Si -1.313 4.951 40.336", "Ti -0.216 3.097 39.137", "Ti -5.260 2.613 45.488", "Ti -1.337 0.346 45.482", "Ti -2.333 6.601 46.741", "Ti -2.334 3.150 46.738", "Ti 0.657 4.875 46.744", "Si 0.196 2.221 46.737", "Si -3.729 0.731 46.738", "Si -4.404 4.877 46.739", "Ti -1.334 0.346 47.997", "Ti -5.255 2.608 50.495", "Ti -5.261 2.609 47.998", "Ti -1.335 0.343 50.497", "Ti -0.341 3.158 49.259", "Ti -0.341 6.595 49.258", "Ti -3.322 4.875 49.257", "Ti -2.324 6.590 51.761", "Ti -2.325 3.153 51.758", "Ti 0.651 4.871 51.759", "Si -6.793 0.735 49.250", "Si -2.866 2.221 49.243", "Si 1.731 4.875 49.248", "Si 0.204 2.212 51.788", "Si -3.722 0.736 51.789", "Si -4.403 4.874 51.788", "Ti -1.332 0.343 53.008", "Ti -5.255 2.608 53.008", "Ti -0.336 3.149 54.264", "Ti -0.336 6.598 54.264", "Ti -3.323 4.874 54.264", "Si -6.786 0.730 54.264", "Si -2.863 2.222 54.264", "Si 1.730 4.874 54.264"], "doped": ["Si -3.925 4.602 7.861", "Ge -1.963 3.435 8.567", "Ge -1.963 1.110 7.836", "Si -0.001 0.017 8.661", "Si 0.003 0.042 11.016", "Ge -1.959 5.687 11.789", "Ge -1.962 3.373 11.007", "Si -0.001 2.258 11.834", "Si 0.003 2.286 14.200", "Ge -5.882 1.146 14.991", "Ge -1.961 5.627 14.226", "Si 0.000 4.500 15.033", "Si -0.001 4.602 7.860", "Ge 1.960 3.435 8.567", "Ge -5.887 1.110 7.836", "Si -3.925 0.017 8.660", "Si -3.921 0.042 11.016", "Ge 1.964 5.687 11.789", "Ge -5.886 3.373 11.007", "Si -3.925 2.258 11.833", "Si -3.920 2.286 14.200", "Ge -1.959 1.146 14.991", "Ge 1.962 5.627 14.226", "Si -3.923 4.500 15.033", "H -3.925 4.667 6.367", "H -1.963 1.046 6.298", "H -0.001 4.667 6.367", "H -5.888 1.046 6.298", "Si 0.005 4.531 17.401", "Ge 1.966 3.395 18.195", "Ge -5.884 1.082 17.429", "Si 0.001 6.747 18.234", "Si -3.918 -0.018 20.604", "Ge 1.968 5.643 21.400", "Ge -5.883 3.331 20.632", "Si -3.921 2.200 21.433", "Si -3.916 2.232 23.801", "Ge -1.955 1.097 24.596", "Ge 1.967 5.578 23.839", "Si -3.921 4.445 24.648", "Si -3.917 4.474 27.023", "Ge -1.948 3.339 27.811", "Ge -1.957 1.032 27.031", "Si -3.916 6.703 27.829", "Si 0.015 -0.057 30.195", "Ge -1.956 5.589 30.980", "Ge -1.945 3.266 30.251", "Si 0.001 2.132 31.109", "Si -3.919 4.531 17.400", "Ge -1.958 3.395 18.195", "Ge -1.961 1.082 17.429", "Si -3.922 6.747 18.232", "Si 0.005 -0.018 20.601", "Ge -1.958 5.643 21.401", "Ge -1.959 3.331 20.631", "Si 0.002 2.200 21.431", "Si 0.006 2.231 23.799", "Ge -5.879 1.098 24.592", "Ge -1.960 5.577 23.839", "Si 0.004 4.446 24.637", "Si 0.008 4.477 27.007", "Ge 1.961 3.337 27.815", "Ge -5.880 1.034 27.025", "Si 0.002 6.699 27.828", "Si -3.918 -0.062 30.195", "Ge 1.975 5.598 30.953", "Ge -5.892 3.265 30.258", "Si -3.915 2.150 31.046", "Si -0.007 2.128 33.511", "Ge -5.834 1.035 34.250", "Ge -1.948 5.541 33.415", "Si 0.027 4.400 34.165", "Sn 0.122 4.857 36.734", "Ge -5.637 3.087 37.688", "Ge -5.690 0.728 36.700", "Si -3.899 2.169 33.413", "Ge -2.002 1.005 34.315", "Ge 1.964 5.553 33.373", "Si -3.933 4.416 34.178", "Si -3.974 4.541 36.540", "Ge -2.055 3.251 37.223", "Ge -2.286 0.789 36.814", "Si -0.070 0.031 37.454", "Ti -5.271 2.614 40.281", "Ti -1.215 0.368 40.255", "Ti -0.172 6.767 38.827", "Ti -3.531 4.710 39.150", "Ti -2.391 6.628 41.867", "Ti -2.334 3.199 41.772", "Ti 0.650 4.891 41.806", "Si -6.618 0.558 39.418", "Si -2.827 2.172 39.428", "Si 1.773 4.968 39.513", "Si 0.226 2.206 41.701", "Si -3.669 0.822 41.641", "Si -4.497 4.877 41.668", "Ti -1.324 0.366 42.939", "Ti -5.264 2.618 42.939", "Ti -0.344 3.185 44.221", "Ti -0.334 6.637 44.213", "Ti -3.332 4.901 44.215", "Si -6.804 0.779 44.262", "Si -2.873 2.237 44.217", "Si 1.739 4.896 44.237", "Si -1.338 5.031 40.287", "Ti -0.226 3.161 39.147", "Ti -5.257 2.636 45.494", "Ti -1.339 0.367 45.483", "Ti -2.331 6.617 46.744", "Ti -2.335 3.168 46.740", "Ti 0.657 4.894 46.745", "Si 0.195 2.241 46.736", "Si -3.729 0.749 46.743", "Si -4.403 4.894 46.742", "Ti -1.333 0.362 47.998", "Ti -5.255 2.617 50.494", "Ti -5.262 2.624 48.001", "Ti -1.335 0.350 50.497", "Ti -0.341 3.170 49.260", "Ti -0.341 6.608 49.258", "Ti -3.323 4.884 49.259", "Ti -2.324 6.596 51.761", "Ti -2.325 3.159 51.760", "Ti 0.651 4.876 51.760", "Si -6.793 0.746 49.252", "Si -2.865 2.232 49.244", "Si 1.731 4.887 49.249", "Si 0.204 2.216 51.788", "Si -3.722 0.740 51.789", "Si -4.403 4.878 51.789", "Ti -1.332 0.343 53.008", "Ti -5.255 2.608 53.008", "Ti -0.336 3.149 54.264", "Ti -0.336 6.598 54.264", "Ti -3.323 4.874 54.264", "Si -6.786 0.730 54.264", "Si -2.863 2.222 54.264", "Si 1.730 4.874 54.264"]}, "notes_on_the_results": {"warnings": ["Inside Ti₅Si₃, r²SCAN puts Sn 0.14 eV lower as an interstitial, so the main value from there isn't counted from its lowest site."]}, "run_times": ["r²SCAN relaxation in our DFT code, 20 runs (138 to 139 atoms): 234 to 563 s each on 16 vCPUs (AMD EPYC).", "search of the dopant's sites with the learned potential PET-MAD (138 atoms): 672 s on 16 vCPUs (AMD EPYC).", "r²SCAN single point in our DFT code, 29 runs (2 to 139 atoms): 5 to 624 s each on 16 vCPUs (AMD EPYC).", "HSE06 single point in our DFT code, 5 runs (138 atoms): 444 to 541 s each on 60 vCPUs (AMD EPYC, Intel Xeon).", "HSE06 single point in our DFT code, 5 runs (138 atoms): 329 to 398 s each on 32 vCPUs (AMD EPYC).", "r²SCAN relaxation in our DFT code, 2 runs (414 atoms): 837 to 954 s each on 32 vCPUs (AMD EPYC, Intel Xeon).", "r²SCAN single point in our DFT code, 4 runs (414 atoms): 436 to 1,123 s each on 60 vCPUs (Intel Xeon).", "run in our DFT code that needed a larger machine, 2 runs (414 atoms): 959 to 1,272 s each on 32 vCPUs (AMD EPYC).", "r²SCAN relaxation in our DFT code, 2 runs (414 atoms): 876 to 882 s each on 60 vCPUs (Intel Xeon).", "r²SCAN band edges of a bulk crystal in our DFT code, 2 runs (4 atoms): 8 to 9 s each on 16 vCPUs (AMD EPYC).", "HSE06 band edges of a bulk crystal in our DFT code (4 atoms): 20 s on 16 vCPUs (AMD EPYC)."]}